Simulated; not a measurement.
{"formula": "CrPO4", "space_group": "Imma", "property": "a calculation that gave no result", "of": {"calculation": "magnetocrystalline anisotropy", "settings": {"functional": "r2SCAN", "self-consistent": false}}, "method": {"name": "magnetocrystalline anisotropy, for the crystal as relaxed in r²SCAN+U (U = 1 eV on Cr)", "program": "dft"}, "notes": ["The remaining notes are on the crystal's structure and ground state.", "In our tests on oxides, the gap in r²SCAN with a U missed measured ones by 0.5 eV on average, and was about as often too wide as too narrow.", "r²SCAN+U can choose the wrong magnetic order, or give one to a crystal that really has none."], "structure": {"cell": {"a": 10.451, "b": 12.935, "c": 6.316}, "sites": [["Cr", "4a", 0, 0, 0], ["Cr", "8g", 0.25, 0.1343, 0.25], ["P", "4e", 0, 0.25, 0.0823], ["P", "8g", 0.25, 0.5732, 0.25], ["O", "8h", 0, 0.1506, 0.9563], ["O", "8i", 0.1223, 0.25, 0.2271], ["O", "16j", 0.1389, 0.0096, 0.2151], ["O", "16j", 0.224, 0.1362, 0.5557]], "relaxed_in": "r²SCAN+U (U = 1 eV on Cr)", "starting_structure": "a measured one from the Crystallography Open Database"}, "ground_state": {"method": "r²SCAN+U", "program": "dft", "energy_above_hull_meV_per_atom": 0, "magnetic_order": "antiferromagnetic"}, "notes_on_the_results": {"notes": ["The anisotropy is not settled, since spin–orbit coupling cants the spins or mixes the levels too strongly for second variation to hold. Second variation gives K = 0.112 MJ/m³, which isn't given as a value. Spin–orbit coupling is added to the collinear state by second variation. In r²SCAN the spin moments within atomic spheres are Cr1 ±2.43, Cr2 ±2.41 μB. This calculation leaves out the U, so its moments and gap differ from the ground state's. Without spin–orbit coupling, and on a rough k-mesh, the gap is about 2.6 eV. The finest k-mesh has 144 points, with 443 empty bands and a smearing of 0.05 eV."]}, "run_times": {"this_calculation": ["r²SCAN single point with force-theorem magnetic anisotropy, 2 runs (72 atoms, 18 k-points, spin-polarised): 5.4 min and 26 min (144-point k-mesh for the non-self-consistent bands) on 16 vCPUs (AMD EPYC).", "pymatgen, Ewald sums of magnetic dipoles: 1 s on 4 vCPUs (Intel Xeon).", "Together these used 8.3 vCPU-hours."]}}